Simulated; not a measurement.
{"formula": "Na2SmAcTe4", "space_group": "P2/m", "property": "band gap", "method": {"name": "HSE06, without phonons or spin–orbit coupling, but for the values that name the coupling", "program": "our DFT code", "known_error": "In our tests on six semiconductors with 4f electrons in the core, HSE06's gap was narrower than the measured one, mostly an edge of absorption, by 0.35 eV on average and by up to 0.6."}, "notes": ["HSE06's band edges were sought on its k-mesh, at points where the ground state's bands lie at or near their edges, and where its own levels pointed to a narrower gap. So a place that symmetry doesn't fix is usually taken from those bands, and is only rough.", "Real 4f levels can lie within the gap, and absorb light below it.", "Coordinates of k are in the reciprocal axes of the conventional cell.", "The remaining notes are on the crystal's structure and ground state.", "Sm is calculated as trivalent, with its 4f electrons held in the core, so their moment and levels are left out. Its PAW file is pslibrary's, regenerated with an added f projector that was set by agreement with VASP.", "Sm's empty 4f level may really lie below the conduction band, and narrow the gap.", "The ground state's values with spin–orbit coupling are our DFT code's without it, plus the changes that VASP finds in r²SCAN, since our DFT code can't add it with our PAW files that hold 4f electrons in the core."], "caution": "The crystal's structure or ground state is in some doubt; see the notes after the results.", "values": {"band_gap_eV": 2.01, "gap_type": "indirect", "valence_top_at": "near k = (0, 0.11, 0)", "conduction_bottom_at": "zone-boundary point k = (0.5, 0.5, −0.5)", "least_direct_gap_eV": 2.04, "least_direct_gap_at": "Γ", "band_gap_with_spin_orbit_eV": 1.74, "least_direct_gap_with_spin_orbit_eV": 1.76}, "structure": {"cell": {"a": 7.898, "b": 4.605, "c": 7.996, "beta": 109.65}, "sites": [["Na", "1a", 0, 0, 0], ["Na", "1f", 0, 0.5, 0.5], ["Sm", "1e", 0.5, 0.5, 0], ["Ac", "1g", 0.5, 0, 0.5], ["Te", "2m", 0.2576, 0, 0.7648], ["Te", "2n", 0.25, 0.5, 0.2366]], "relaxed_in": "r²SCAN+rVV10", "starting_structure": "a calculated one from the Alexandria database"}, "ground_state": {"method": "r²SCAN+rVV10", "program": "our DFT code", "energy_above_hull_meV_per_atom": 11, "band_gap_eV": 1.68, "band_gap_with_spin_orbit_eV": 1.4, "magnetic_order_without_4f_moments": "none"}, "notes_on_the_results": {"notes": ["The gap with spin–orbit coupling is HSE06's, less the 0.27 eV that the coupling takes from the gap in VASP's r²SCAN on this structure. That is only an estimate, and may be too wide, since VASP's band edges weren't searched for. The least direct gap with it is estimated in the same way. The coupling can't be added in our DFT code, since our PAW files with 4f electrons in the core are only scalar-relativistic.", "The remaining notes are on the crystal's structure and ground state.", "The ground state's band edges weren't searched for again with spin–orbit coupling, so its gap with that may be too wide."]}, "run_times": {"this_property": ["Our DFT code, HSE06 single point with band energies (8 atoms, 45 k-points, bands at 7 k-points): 3.4 min on 16 vCPUs (AMD EPYC)."]}}